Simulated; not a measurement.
{"formula": "BaZnGe", "space_group": "P6_3/mmc", "property": "electric field gradients and quadrupole couplings", "method": {"name": "r²SCAN", "program": "dft", "known_error": "In our tests on 74 crystals, 83 quadrupole couplings of various elements lay typically 10% from the measured ones, and within 25% four times in five, though small ones can be far off."}, "notes": ["The gradients are for atoms at rest. Vzz is the tensor's principal value of largest size. A coupling is the size of eQVzz/h, for the isotope's tabulated quadrupole moment Q (Stone, IAEA, INDC(NDS)-0833, 2021). A site's number counts its element's sites in the structure's order.", "The remaining notes are on the crystal's structure and ground state.", "A crystal with this formula and space group has been made, but this one began from another, predicted structure, and needn't have the same arrangement of atoms."], "caution": "Some of these results are doubtful; see the notes after them.", "structure": {"cell": {"a": 4.411, "c": 19.625}, "sites": [["Ba", "2a", 0, 0, 0], ["Ba", "2b", 0, 0, 0.25], ["Zn", "4f", "1/3", "2/3", 0.1247], ["Ge", "4f", "1/3", "2/3", 0.6247]], "relaxed_in": "r²SCAN", "starting_structure": "a calculated one from the Alexandria database"}, "values": {"sites": {"Ba1": {"Vzz_1e21_V_per_m2": -5.89, "asymmetry": 0.0, "isotope": "137Ba", "quadrupole_coupling_size_MHz": 33.6, "highest_NQR_line_MHz": 16.8}, "Ba2": {"Vzz_1e21_V_per_m2": -8.23, "asymmetry": 0.0, "isotope": "137Ba", "quadrupole_coupling_size_MHz": 47.0, "highest_NQR_line_MHz": 23.5}, "Zn": {"Vzz_1e21_V_per_m2": 10.6, "asymmetry": 0.0, "Vzz_axis": "along c", "isotope": "67Zn", "quadrupole_coupling_size_MHz": 31.4, "highest_NQR_line_MHz": 9.42}, "Ge": {"Vzz_1e21_V_per_m2": -3.13, "asymmetry": 0.0, "isotope": "73Ge", "quadrupole_coupling_size_MHz": 14.8, "highest_NQR_line_MHz": 2.47}}}, "ground_state": {"method": "r²SCAN", "program": "dft", "energy_above_hull_meV_per_atom": 0, "magnetic_order": "none"}, "notes_on_the_results": {"notes": ["At Ba1, Ba2 and Ge, a coarser mesh of k-points may change the gradient by up to a quarter, or by 0.04 × 10²¹ V/m² where it is small."]}, "run_times": {"this_property": ["r²SCAN single point with electric field gradients (12 atoms, 900 k-points): 10 s on 16 vCPUs (AMD EPYC).", "r²SCAN single point with electric field gradients (12 atoms, 363 k-points): 37 s on 4 vCPUs (Intel Xeon).", "Together these used 5.1 vCPU-minutes."]}}